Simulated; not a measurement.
{"material": "amorphous Si₃₇Ti₃₂Nb₃₁ oxide", "nominal_atomic_percent": {"Nb": 9.83, "O": 68.3, "Si": 11.73, "Ti": 10.14}, "how_its_cells_were_made": "The learned potential PET-MAD-S 1.6 cooled 6 melts of about 101 atoms (starting temperature 3600 to 4300 K) at 80 to 94 K/ps, with its pressure corrected to DFT's, to 45% of their starting temperature, and then to 300 K in a few ps. VASP, in r²SCAN+rVV10 without spin, then relaxed each glass's atoms and volume at 0 K. Springs kept the hot anions from pairing. So fast a quench leaves more disorder than a real glass has, and the composition may really crystallise or unmix.", "cell": "Number 6 of 6. One cell's values scatter about the glass's.", "atoms_in_the_cell": {"Nb": 10, "O": 67, "Si": 11, "Ti": 10}, "structure": {"method": "A learned potential's quench, last relaxed in r²SCAN+rVV10 by our DFT code.", "cubic_cell_side_angstrom": 11.245, "positions_angstrom": {"Nb": [[2.73, 2.16, 9.76], [10.91, 7.79, 3.97], [8.99, 9.51, 9.21], [5.41, 3.08, 6.99], [3.74, 5.42, 1.27], [5.41, 9.21, 4.79], [3.94, 5.45, 8.49], [0.52, 1.19, 1.35], [2.13, 7.94, 6.35], [4.98, 1.57, 1.3]], "O": [[9.84, 7.89, 8.98], [3.45, 7.46, 1.22], [10.19, 1.55, 0.36], [5.78, 11.16, 1.26], [2.43, 0.33, 9.3], [1.0, 6.4, 3.37], [9.05, 2.44, 9.43], [9.93, 11.15, 9.46], [8.56, 4.15, 4.99], [5.63, 5.78, 1.05], [8.07, 10.5, 2.23], [10.62, 3.52, 3.46], [0.37, 7.27, 0.39], [5.76, 8.7, 0.48], [8.07, 5.53, 8.77], [7.2, 3.15, 7.58], [7.87, 0.55, 10.93], [2.05, 5.28, 0.41], [7.24, 9.45, 9.9], [8.62, 4.71, 2.39], [6.6, 7.66, 8.2], [0.37, 5.59, 9.57], [10.72, 4.75, 0.66], [9.23, 9.4, 0.11], [1.19, 10.86, 0.87], [7.87, 6.31, 6.28], [4.33, 3.66, 0.96], [8.99, 6.68, 0.56], [3.25, 1.51, 5.59], [5.08, 11.03, 4.7], [2.84, 6.75, 7.97], [7.17, 9.01, 5.38], [3.41, 9.83, 1.57], [5.71, 5.28, 7.48], [10.11, 6.25, 4.78], [5.18, 8.5, 3.06], [6.54, 2.54, 1.32], [9.42, 7.92, 2.8], [10.65, 0.51, 2.81], [3.64, 4.08, 6.85], [1.52, 2.26, 11.12], [2.77, 6.37, 5.37], [4.17, 1.49, 10.87], [10.05, 5.08, 7.09], [8.13, 4.3, 11.19], [2.16, 9.47, 7.47], [1.89, 8.95, 10.44], [4.19, 8.53, 5.88], [1.75, 2.49, 8.03], [4.82, 6.54, 9.82], [1.45, 2.21, 2.72], [0.39, 8.81, 2.25], [0.5, 7.21, 7.07], [8.37, 2.16, 3.27], [3.43, 5.29, 3.08], [4.51, 9.36, 9.19], [0.65, 2.13, 5.41], [1.74, 4.1, 4.61], [5.65, 2.32, 5.25], [1.27, 8.62, 4.88], [9.9, 8.86, 5.26], [4.23, 1.63, 3.07], [6.06, 3.78, 9.93], [8.64, 9.84, 7.38], [4.67, 1.96, 8.12], [3.22, 4.1, 9.54], [8.66, 11.13, 5.02]], "Si": [[8.63, 9.7, 5.76], [4.53, 8.65, 1.56], [9.15, 5.12, 0.91], [0.74, 2.91, 4.0], [4.52, 1.33, 4.62], [9.01, 3.62, 3.53], [2.18, 5.61, 4.1], [0.57, 5.72, 11.18], [7.07, 6.22, 7.68], [9.15, 5.43, 5.78], [9.28, 1.14, 10.34]], "Ti": [[8.93, 0.44, 3.31], [10.03, 8.11, 1.1], [7.31, 10.31, 0.58], [2.74, 9.85, 9.12], [2.15, 2.75, 6.36], [1.81, 8.99, 1.01], [6.26, 4.16, 0.43], [10.68, 6.37, 8.23], [7.79, 3.74, 9.21], [5.69, 8.2, 9.75]]}}, "density": {"method": "The volume that VASP's r²SCAN+rVV10 gave after the learned potential's quench.", "known_error": "It was 4% from the measured density (root mean square) in 45 oxide glasses and dense films.", "g_per_cm3": 3.26}, "thermal_conductivity": {"method": "Calculated by the harmonic theory of Allen and Feldman, in r²SCAN+rVV10 without spin, by our plane-wave PAW DFT code. That relaxed the cell's atoms again at its volume, to 0.003 eV/Å, and found its force constants by perturbation theory, at 500 eV and Γ. They were interpolated to 4×4×4 wavevectors, with the long-ranged forces of the Born charges. A mode's diffusivity sums its couplings to the others by the heat flux, and we gave that sum's delta function a Gaussian's standard deviation of 1.3 meV, which is four spacings of the lower half of the modes. The modes have Bose–Einstein statistics, and the structure is frozen at every temperature. Anharmonicity, the long free paths of sound waves, any electrons' heat and a film's interfaces are left out.", "known_error": "It usually reads low, and it failed its check on films. For about 55 bulk oxide glasses at room temperature, it gave a median 0.8 of the measured value, and 0.65 to 1.1 for eight in ten. About a quarter of those were measured as diffusivities, which we multiplied by our own heat capacities. For 19 oxide and nitride films the median was 0.8 too, but that range was 0.5 to 1.6, and it predicted the changes between one laboratory's films no better than assuming none. In–Zn and In–Ga–Zn oxides read 0.45 to 0.75, and no oxide of Hf or Zr could be checked. Other temperatures are nearly unchecked, and the cold values can be much lower still, as Si₃N₄'s was at 100 K.", "at_300_k_w_per_m_k": 0.793, "along_x_y_and_z_at_300_k_w_per_m_k": [0.756, 0.74, 0.883], "by_temperature_w_per_m_k": {"100 K": 0.434, "150 K": 0.575, "200 K": 0.669, "250 K": 0.739, "300 K": 0.793, "400 K": 0.868, "500 K": 0.915, "600 K": 0.945}}, "dielectric_response": {"method": "Perturbation theory in r²SCAN+rVV10 by our DFT code, on a shifted 2×2×2 mesh, with the ions' part from the harmonic modes at Γ. One soft mode can dominate that part in a cell.", "known_error": "These weren't themselves checked against measurements. In 356 oxide cells both constants were a median 2% above those of a method in VASP, whose static constant erred by about 25% against measured oxides. That one was 1.6 to 1.8 times too high for five of nine films with much La or Zr, and only 0.4 to 0.6 of the four highest measured constants, those of Nb₂O₅, SrTa₂O₆, LaLuO₃ and a bismuth borate.", "electronic_dielectric_constant": 3.54, "static_dielectric_constant": 12.9, "mean_born_charges_e": {"Nb": 5.71, "O": -2.17, "Si": 3.89, "Ti": 4.53}}, "run_times": ["r²SCAN+rVV10 relaxation, perturbation theory with a field and Allen–Feldman sums in our DFT code (98 atoms): 759 s on 16 vCPUs (AMD EPYC)."]}